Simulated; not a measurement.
{"formula": "YAg3Se3", "space_group": "R-3", "property": "Seebeck coefficient against doping and temperature", "of": {"carriers": "electrons"}, "method": {"name": "Boltzmann equation at a constant relaxation time, on r²SCAN's bands with spin–orbit coupling", "program": "The DFT code and BoltzTraP2 26.3.1", "known_error": "In our only tests with gaps over 1 eV in r²SCAN, on three oxides and TiCoSb, whose gaps reach 2.2 eV, it fell short of all 14 measured coefficients, typically by a third."}, "notes": ["BoltzTraP2 interpolated the bands from 121 k-points that symmetry leaves distinct, and misses further points near the edges by about 2 meV.", "Each mass is that of one parabolic band with as many electrons and the same conductivity or Seebeck coefficient.", "The values without an axis are for grains of all orientations side by side.", "While one sign of carrier conducts, the coefficient depends on how the relaxation time changes with energy, and not on its length. The second set of values has scattering in proportion to the density of states, which in doped crystals missed measurements by more, nearly always falling short, and sometimes had the wrong sign.", "The highest power factor is sought among the dopings of 10¹⁷ to 10²¹ per cm³ that give the coefficient the carriers' own sign, and leave the Fermi level within 0.5 eV of the gap.", "Doping only moves the Fermi level in the static crystal's bands, which is crude at 10²¹ per cm³. Phonon drag and polarons are left out, and whether the crystal can be so doped or so heated isn't calculated.", "The remaining notes are on the crystal's structure and ground state.", "r²SCAN puts Cu's and Ag's filled d levels too high, so such a compound's gap is typically 0.6 to 1.1 eV too narrow, and can close."], "caution": "Some of these results are doubtful; see the notes after them.", "structure": {"cell": {"a": 7.428, "c": 20.913}, "sites": [["Ag", "18f", 0.0033, 0.3425, 0.3713], ["Y", "6c", 0, 0, 0.1664], ["Se", "18f", 0.001, 0.6628, 0.4274]], "relaxed_in": "r²SCAN", "starting_structure": "a calculated one from the Alexandria database"}, "values": {"net_doping_per_cm3": [1e+18, 1e+19, 1e+20, 1e+21], "seebeck_coefficient_microvolt_per_K": {"300 K": [-268, -104, -30, null], "600 K": [-361, -178, -60, null], "900 K": [-419, -231, -90, null]}, "seebeck_coefficient_with_scattering_by_density_of_states_microvolt_per_K": {"300 K": [-214, -64, -6, null], "600 K": [-301, -122, -14, null], "900 K": [-353, -165, -28, null]}, "seebeck_coefficient_by_axis_microvolt_per_K": {"a": {"300 K": [-265, -102, -27, null], "600 K": [-357, -173, -54, null], "900 K": [-412, -224, -81, null]}, "c": {"300 K": [-270, -108, -33, null], "600 K": [-367, -184, -66, null], "900 K": [-427, -239, -98, null]}}, "conductivity_over_relaxation_time_1e18_per_ohm_m_s": {"300 K": [0.16, 1.5, 10, null], "600 K": [0.14, 1.4, 10, null], "900 K": [0.13, 1.2, 9.5, null]}, "conductivity_over_relaxation_time_by_axis_1e18_per_ohm_m_s": {"a": {"300 K": [0.13, 1.2, 7.7, null], "600 K": [0.12, 1.1, 7.4, null], "900 K": [0.1, 0.98, 7.0, null]}, "c": {"300 K": [0.21, 2.0, 16, null], "600 K": [0.19, 1.9, 15, null], "900 K": [0.18, 1.8, 15, null]}}, "undoped_seebeck_coefficient_microvolt_per_K": {"600 K": -587, "900 K": -402}, "undoped_seebeck_coefficient_with_scattering_by_density_of_states_microvolt_per_K": {"600 K": -865, "900 K": -575}, "undoped_seebeck_coefficient_by_axis_microvolt_per_K": {"a": {"600 K": -593, "900 K": -402}, "c": {"600 K": -579, "900 K": -403}}, "undoped_conductivity_over_relaxation_time_1e18_per_ohm_m_s": {"600 K": 0.00018, "900 K": 0.01}, "undoped_conductivity_over_relaxation_time_by_axis_1e18_per_ohm_m_s": {"a": {"600 K": 0.00014, "900 K": 0.008}, "c": {"600 K": 0.00024, "900 K": 0.014}}, "undoped_carriers_of_each_sign_per_cm3": {"600 K": 1000000000000000.0, "900 K": 6.5e+16}, "fermi_level_above_the_conduction_band_bottom_eV": {"300 K": [-0.01, 0.09, 0.35, null], "600 K": [-0.08, 0.06, 0.34, null], "900 K": [-0.18, 0.01, 0.32, null]}, "conductivity_mass_in_electron_masses": {"300 K": [0.18, 0.19, 0.27, null], "600 K": [0.2, 0.21, 0.28, null], "900 K": [0.22, 0.23, 0.3, null]}, "seebeck_mass_in_electron_masses": {"300 K": [0.17, 0.18, 0.22, null], "600 K": [0.18, 0.18, 0.22, null], "900 K": [0.19, 0.19, 0.23, null]}, "highest_power_factor_over_relaxation_time_1e10_W_per_m_K2_s": {"300 K": 1.6, "600 K": 4.5, "900 K": 8.2}, "doping_at_that_power_factor_per_cm3": {"300 K": 6e+18, "600 K": 2e+19, "900 K": 4e+19}, "seebeck_coefficient_at_that_power_factor_microvolt_per_K": {"300 K": -131, "600 K": -133, "900 K": -134}, "gap_of_these_bands_eV": 1.03}, "ground_state": {"method": "r²SCAN", "program": "dft", "energy_above_hull_meV_per_atom": 24, "magnetic_order": "none"}, "notes_on_the_results": {"notes": ["The bands have a gap of 1.03 eV, against a gap of 1.14 eV without spin–orbit coupling.", "Within 0.3 eV of their bottom, the conduction bands have minima at Γ (one valley).", "The undoped values hang on the gap, and the coefficient above all on the assumption that electrons and holes have the same relaxation time. At 600 and 900 K they hold only for a perfect crystal, since a real one's defects can outnumber so few carriers. At 600 K the coefficient can be tens of μV/K off, since the sums count no state over 18 kT from the Fermi level. At 300 K the gap is too wide for the sums to give them.", "A null Seebeck coefficient at one doping is where the Fermi level would lie over 0.5 eV beyond the gap, which wasn't calculated."]}, "run_times": {"this_property": ["r²SCAN+SOC single point with band energies, 4 runs (14 atoms, 3×3×3 k-mesh): from 5 s (bands at 3 k-points) to 67 s (bands at 62 k-points) on 16 vCPUs, summing to 2.2 min.", "BoltzTraP2, band interpolation and Boltzmann transport (14 atoms, 8 bands, 121 irreducible k-points): 12 s on 4 vCPUs (Intel Xeon).", "BoltzTraP2, band interpolation and search for valleys (14 atoms, 8 bands, 121 irreducible k-points): 8 s on 4 vCPUs (Intel Xeon).", "Together these used 36 vCPU-minutes."]}}